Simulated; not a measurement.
{"formula": "BaSr2Bi2", "space_group": "P-3m1", "property": "band gap under pressure", "method": {"name": "r²SCAN+rVV10, from cells of slightly less and more volume with the shape and atoms relaxed, at 0 K", "program": "dft", "known_error": "In our tests of r²SCAN on nine mostly stiff crystals without moments, the gap's dE/d ln V was on average 1.0 eV from the measured one and its dE/dP 7 meV per GPa, though a soft crystal's error per GPa can be many times that."}, "notes": ["The slopes leave out spin–orbit coupling, which can change them.", "The remaining notes are on the crystal's structure and ground state.", "Without spin–orbit coupling, the gap in r²SCAN+rVV10 of a compound of Pb, Bi or Po can be far wider than the real one, as it is in PbTe and Bi₂Te₃.", "With spin–orbit coupling a gap in r²SCAN+rVV10 is usually too narrow, so it needn't be nearer the real one than the gap without."], "caution": "Some of these results are doubtful; see the notes after them.", "structure": {"cell": {"a": 5.523, "c": 8.289}, "sites": [["Ba", "1a", 0, 0, 0], ["Sr", "2d", "1/3", "2/3", 0.3486], ["Bi", "2d", "1/3", "2/3", 0.768]], "relaxed_in": "r²SCAN+rVV10", "starting_structure": "a calculated one from the Alexandria database"}, "values": {"gap_slope_with_pressure_meV_per_GPa": null, "gap_slope_with_log_volume_eV": null, "least_direct_gap_slope_with_log_volume_eV": 0.26, "hydrostatic_bulk_modulus_GPa": 21.6}, "ground_state": {"method": "r²SCAN+rVV10", "program": "dft", "energy_above_hull_meV_per_atom": 6, "band_gap_eV": 1.33, "band_gap_with_spin_orbit_eV": 1.03, "magnetic_order": "none"}, "notes_on_the_results": {"notes": ["With 2% less and more volume (steps of 0.02 in ln V), and the shape and atoms relaxed, the pressure changes by +0.42 and −0.45 GPa, which is a bulk modulus of 21.6 GPa. Each 1% of volume changes a by 0.01% and c by 0.98%.", "The r²SCAN+rVV10 gap changes by −58 meV when squeezed and by +6 meV when stretched. Those make no single slope, as the bottom of the conduction bands moves to another k-point when stretched. The squeezed side alone gives a dE/d ln V of 2.91 eV and the stretched side 0.28, and neither counts as a result.", "The least direct gap changes by −7 meV when squeezed and by +3 meV when stretched, so its dE/d ln V is 0.26 eV and its dE/dP is −12.0 meV per GPa. The two sides differ, so that slope is rough.", "A slope of under 1 eV in the volume is within the method's error, so even its sign is unsure."]}, "run_times": {"this_property": ["r²SCAN+rVV10 relaxation in a fixed cell, 7 runs (5 atoms, 240 k-points): from 7 s (1 step) to 10 s (4 steps) on 16 vCPUs (AMD EPYC), summing to 56 s.", "r²SCAN+rVV10 single point with band energies, 3 runs (5 atoms, 48 k-points, bands at 29 k-points): 7 to 9 s each on 4 vCPUs (AMD EPYC), summing to 24 s.", "Together these used 17 vCPU-minutes."]}}